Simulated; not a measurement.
{"formula": "Rb3YNp2Te6", "space_group": "C2/m", "property": "magnetic ground state among collinear orders", "method": {"name": "r²SCAN+rVV10", "program": "dft", "known_error": "On compounds of Ce, Yb and the actinides in our tests, it told rightly whether a magnet has a net moment or is an antiferromagnet in 29 of 41, and gave moments to 30 of 43 that have no magnetic order."}, "notes": ["The moments are spins alone, and a site's is that within a sphere whose radius is about 0.4 of its atom's shortest bond.", "A label such as Te1 counts that element's sites, in the structure's order.", "The values with spin–orbit coupling rest on a further run, with no atom moved and the spins started along c. All the others leave it out. A small change in an actinide's spin doesn't show that the coupling matters little.", "A partly filled 5f shell has several states in r²SCAN, and a calculation can end in one that is up to 0.1 eV per atom above the lowest, with another gap and another ranking of the magnetic orders.", "The moments on neptunium are the spins alone, without the orbital moment, which opposes the spin and is usually as large or larger. The real moments on neptunium, and their order, may be quite different, or they may vanish.", "With moments on an open 5f shell, the gap in r²SCAN+rVV10 was typically one to two thirds of HSE06's in our tests, both without spin–orbit coupling, which may narrow them.", "With spin–orbit coupling a gap in r²SCAN+rVV10 is usually too narrow, so it needn't be nearer the real one than the gap without."], "caution": "Some of these results are doubtful; see the notes after them.", "structure": {"cell": {"a": 7.911, "b": 13.732, "c": 8.838, "beta": 107.47}, "sites": [["Rb", "2a", 0, 0, 0], ["Rb", "4g", 0, 0.3314, 0], ["Y", "2d", 0, 0.5, 0.5], ["Np", "4h", 0, 0.1662, 0.5], ["Te", "4i", 0.2411, 0, 0.7056], ["Te", "8j", 0.2316, 0.3365, 0.7047]], "relaxed_in": "r²SCAN+rVV10", "starting_structure": "a calculated one from the Alexandria database"}, "values": {"magnetic_order": "antiferromagnetic", "kind_of_order_is_decided_in_this_method": true, "net_moment_μB_per_formula_unit": 0.0, "site_moments_μB": {"Np": [3.85, -3.85], "Te1": [0.03, -0.03], "Te2": [0.03, -0.03, 0.0]}, "with_spin_orbit": {"sizes_of_spin_moments_μB": {"Np": 3.72}}, "without_it_on_the_same_k_points": {"sizes_of_spin_moments_μB": {"Np": 3.85}}}, "ground_state": {"method": "r²SCAN+rVV10", "program": "dft", "energy_above_hull_meV_per_atom": 2}, "notes_on_the_results": {"notes": ["By their coarse meshes of k-points, the list's energies can be several meV off.", "Spins are opposed in 1/3 of the Np–Np pairs at 4.57 Å. The spins form (110) layers 2.2 to 4.4 Å apart, two up and two down.", "This is the lowest state found from 12 collinear starts. The list's distances and energies, per Np, are from rougher runs with fewer k-points, on the structure relaxed from parallel spins. With the two compared states relaxed and with the full k-points, this state lies 15.7 meV per Np below parallel spins. The list leaves out further states, from −14.7 up.", "In its magnetic order, a distortion strains the crystal by up to 0.3%, which is averaged out in the structure that is given.", "The ground state's band edges weren't searched for again with spin–orbit coupling, so its gap with that may be too wide."]}}